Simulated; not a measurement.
{"material": "amorphous Sn₇₁Mg₂₂Ga₇ oxide", "family": "amorphous oxide semiconductors", "design": {"base": "Sn", "second": "Mg", "second_percent": 22, "third": "Ga", "third_percent": 7, "fourth": null, "fourth_percent": 0}, "nominal_atomic_percent": {"Ga": 2.55, "Mg": 8.01, "O": 63.57, "Sn": 25.87}, "method": "One cell of this glass, which learned potentials quenched from the melt and DFT then relaxed. One cell's values scatter about the glass's. Springs kept the hot anions from pairing. So fast a quench leaves more disorder than a real glass has, and the composition may really crystallise or unmix. VASP then calculated the cells in r²SCAN+rVV10 at one k-point, without spin. A cell counts as relaxed if no force is over 0.15 eV/Å. A learned potential proposes how the ions follow a strain or a field, and directions in which it slides are pinned. That can leave one cell's modulus a fifth too high. The moduli are Voigt's averages, an upper bound. Neighbours are counted within 1.32 times the cation's usual distance to its three nearest anions, and their means are over the cations. The mean bond length averages each kind of bond's median. The formation energy is from the elements' crystals and molecules, whose runs had their own cutoff and k-meshes, with no correction. The electrons' responses are plain r²SCAN's. ε∞ is from our DFT code, by perturbation theory on a 3×3×3 mesh, with the cells as VASP had relaxed them. The ions' part of κ is VASP's, with Born charges from a finite field at one k-point. The spectrum is VASP's, of independent electrons on a 3×3×3 mesh, with the empty bands raised by HSE06's shift. Tauc's line is fitted where α is 30,000 to 200,000 per cm, and no gap is given where it ends well below the cells' lowest transitions. The index is at 633 nm, from our DFT code's ε∞, with that spectrum's dispersion.", "check_against_measurements": {"summary": "Against measurements on dense films and bulk glasses of oxides and oxynitrides, this method's mean error, and its root-mean-square error in a change, were: density 1% low and 5% (45 cases); Young's modulus 18% low and 21% (29 cases); index 1% high and 3% (34 cases); dielectric constant κ 3% low and 37% (76 cases); Tauc gap 13% low and 23% (31 cases, and 1 with no value). Over amorphous materials of all sorts, they were 1% high and 2% for 50 bond lengths, and 1% high and 13% for 53 coordination numbers. No formation energy or thermal conductivity was compared. Those cases had ε∞ from VASP's finite field at one k-point, so the index and κ with our DFT code's ε∞ haven't been compared with measurements.", "properties": {"density": {"bar": "met", "least_change_taken_as_resolved": "12%"}, "Young's modulus": {"bar": "missed, with an error in a change of 21% (23% among films), against a bar of 11% and 64% for predicting no change", "least_change_taken_as_resolved": "26%"}, "refractive index": {"bar": "missed, with an error in a change of 4.1% among films, against a bar of 3.5% and 19% for predicting no change", "least_change_taken_as_resolved": "7%"}, "dielectric constant κ": {"bar": "missed, with an error in a change of 37% (45% among films), against a bar of 15% and 90% for predicting no change", "least_change_taken_as_resolved": "57%"}, "mean bond length": {"bar": "missed, with an error in a change of 2.7% among films, against a bar of 2% and 22% for predicting no change", "least_change_taken_as_resolved": "4%"}, "mean coordination number": {"bar": "missed, with an error in a change of 13% (15% among films), against a bar of 10% and 69% for predicting no change", "least_change_taken_as_resolved": "17%"}}}, "atoms_in_the_cell": {"Ga": 4, "Mg": 8, "O": 64, "Sn": 25}, "density_g_per_cm3": 6.046, "youngs_modulus_gpa": 142.047, "mean_coordination": 5.73, "mean_bond_length_angstrom": 2.063, "formation_energy_ev_per_atom": -1.973, "static_dielectric_constant": 14.381, "refractive_index": 2.056, "bulk_modulus_gpa": 124.751, "shear_modulus_gpa": 54.207, "electronic_dielectric_constant": 4.053, "hse06_gap_between_levels_at_gamma_ev": 2.619, "failures": [], "structure_from_the_learned_potential": {"cubic_cell_side_angstrom": 10.719, "positions_angstrom": {"Ga": [[10.043, 0.1, 1.16], [1.063, 6.375, 5.08], [0.671, 3.847, 6.044], [3.276, 4.347, 7.675]], "Mg": [[2.804, 1.686, 6.272], [2.114, 0.048, 0.899], [5.744, 1.627, 0.961], [5.736, 6.875, 4.291], [8.297, 0.942, 9.644], [8.212, 9.376, 4.082], [8.712, 4.186, 4.45], [3.448, 3.074, 0.006]], "O": [[6.886, 8.457, 8.533], [7.313, 2.136, 2.081], [5.358, 6.241, 2.033], [2.037, 5.12, 6.029], [9.006, 7.539, 4.141], [0.61, 10.078, 4.786], [9.175, 10.502, 2.778], [8.674, 9.027, 6.194], [8.885, 0.905, 4.998], [5.155, 3.682, 1.108], [1.729, 3.012, 7.358], [3.041, 10.009, 2.534], [2.96, 5.017, 0.503], [7.849, 6.003, 7.767], [9.549, 3.744, 6.427], [7.191, 3.151, 7.675], [0.665, 9.204, 1.224], [8.805, 9.845, 10.571], [10.572, 0.602, 7.153], [3.224, 0.535, 4.801], [2.773, 3.13, 2.693], [4.63, 5.166, 4.285], [0.015, 4.193, 1.181], [1.248, 6.915, 10.595], [5.412, 9.07, 0.331], [3.297, 7.664, 1.335], [2.555, 0.663, 7.991], [7.607, 0.548, 7.707], [7.844, 4.096, 10.436], [5.54, 0.201, 2.526], [7.334, 5.533, 5.022], [9.719, 2.883, 3.216], [5.383, 6.103, 9.825], [6.368, 1.268, 9.912], [9.358, 1.637, 0.398], [10.552, 7.189, 6.235], [4.184, 7.727, 8.279], [1.051, 2.471, 4.749], [2.177, 8.942, 6.515], [9.536, 2.333, 8.652], [4.215, 3.199, 8.949], [1.566, 2.882, 10.064], [10.323, 5.184, 8.956], [10.207, 6.803, 1.737], [7.916, 4.901, 2.301], [2.482, 5.567, 8.806], [0.65, 0.169, 10.142], [3.689, 1.323, 0.917], [7.696, 6.914, 0.454], [1.508, 7.78, 3.962], [4.94, 5.134, 6.993], [4.335, 8.317, 4.109], [5.072, 10.554, 7.544], [4.629, 2.512, 6.49], [0.832, 1.054, 2.155], [6.375, 7.712, 6.143], [10.634, 5.008, 4.419], [7.339, 2.834, 5.095], [5.133, 2.444, 3.845], [2.004, 5.565, 2.887], [6.623, 10.343, 4.921], [6.856, 8.212, 2.905], [2.581, 8.992, 9.774], [10.267, 8.616, 8.392]], "Sn": [[3.903, 4.862, 2.416], [7.221, 8.705, 10.453], [3.406, 6.899, 10.112], [5.651, 3.91, 5.421], [8.505, 6.933, 6.007], [2.613, 9.369, 4.505], [4.893, 8.886, 2.246], [10.53, 0.971, 3.866], [5.577, 1.929, 8.229], [0.54, 8.802, 9.987], [8.865, 3.243, 1.378], [3.707, 1.281, 2.978], [0.01, 9.302, 6.589], [6.842, 1.295, 3.82], [0.851, 1.604, 8.707], [6.783, 9.669, 6.816], [6.405, 5.215, 0.646], [8.406, 6.879, 2.391], [0.881, 3.814, 3.002], [1.059, 4.835, 10.205], [5.881, 6.681, 7.897], [8.674, 4.271, 8.542], [1.346, 7.348, 1.984], [8.784, 1.849, 6.738], [3.382, 9.573, 8.028]]}}, "structure_relaxed_by_dft": {"cubic_cell_side_angstrom": 10.704, "positions_angstrom": {"Ga": [[10.046, 0.111, 1.151], [1.082, 6.36, 5.073], [0.665, 3.845, 6.039], [3.272, 4.345, 7.646]], "Mg": [[2.777, 1.688, 6.255], [2.13, 0.035, 0.882], [5.736, 1.617, 0.955], [5.715, 6.858, 4.303], [8.292, 0.936, 9.622], [8.209, 9.362, 4.079], [8.692, 4.176, 4.433], [3.443, 3.072, 0.011]], "O": [[6.878, 8.447, 8.52], [7.306, 2.135, 2.066], [5.352, 6.242, 2.037], [2.065, 5.102, 6.018], [8.987, 7.523, 4.14], [0.613, 10.055, 4.769], [9.161, 10.488, 2.767], [8.664, 9.012, 6.189], [8.88, 0.889, 4.991], [5.149, 3.676, 1.114], [1.711, 3.005, 7.358], [3.038, 9.992, 2.533], [2.959, 5.012, 0.51], [7.835, 5.994, 7.759], [9.52, 3.749, 6.42], [7.158, 3.147, 7.654], [0.674, 9.197, 1.235], [8.795, 9.823, 10.552], [10.563, 0.596, 7.139], [3.234, 0.529, 4.803], [2.771, 3.124, 2.692], [4.618, 5.149, 4.282], [0.016, 4.194, 1.181], [1.235, 6.901, 10.583], [5.385, 9.042, 0.315], [3.294, 7.651, 1.34], [2.561, 0.673, 7.996], [7.602, 0.545, 7.693], [7.828, 4.095, 10.414], [5.539, 0.19, 2.51], [7.313, 5.515, 5.018], [9.707, 2.872, 3.209], [5.373, 6.092, 9.812], [6.365, 1.265, 9.895], [9.35, 1.645, 0.385], [10.549, 7.172, 6.231], [4.172, 7.724, 8.266], [1.057, 2.459, 4.747], [2.178, 8.936, 6.51], [9.517, 2.332, 8.633], [4.214, 3.21, 8.945], [1.562, 2.879, 10.06], [10.303, 5.166, 8.936], [10.181, 6.81, 1.725], [7.903, 4.892, 2.302], [2.48, 5.566, 8.794], [0.644, 0.166, 10.132], [3.69, 1.317, 0.906], [7.682, 6.905, 0.445], [1.51, 7.773, 3.958], [4.941, 5.137, 6.976], [4.327, 8.297, 4.112], [5.066, 10.544, 7.539], [4.591, 2.531, 6.48], [0.853, 1.057, 2.156], [6.364, 7.704, 6.131], [10.62, 4.995, 4.417], [7.335, 2.818, 5.082], [5.133, 2.433, 3.839], [1.993, 5.556, 2.896], [6.615, 10.333, 4.914], [6.849, 8.217, 2.897], [2.566, 8.987, 9.771], [10.252, 8.612, 8.38]], "Sn": [[3.894, 4.859, 2.417], [7.202, 8.697, 10.438], [3.404, 6.889, 10.103], [5.656, 3.906, 5.418], [8.501, 6.917, 6.004], [2.615, 9.357, 4.502], [4.887, 8.866, 2.243], [10.522, 0.964, 3.861], [5.557, 1.927, 8.217], [0.525, 8.779, 9.986], [8.853, 3.246, 1.366], [3.7, 1.278, 2.973], [0.008, 9.289, 6.576], [6.841, 1.285, 3.798], [0.844, 1.604, 8.701], [6.774, 9.656, 6.805], [6.393, 5.209, 0.646], [8.386, 6.872, 2.388], [0.881, 3.796, 2.994], [1.056, 4.831, 10.188], [5.868, 6.677, 7.887], [8.65, 4.262, 8.521], [1.34, 7.336, 1.986], [8.772, 1.842, 6.72], [3.372, 9.566, 8.028]]}}, "run_times": ["r²SCAN response to a field in our DFT code, 4 runs (99 to 101 atoms): 26 to 29 s each on one H100."]}